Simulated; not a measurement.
{"formula": "TiCoSb", "space_group": "F-43m", "property": "band gap under pressure", "method": {"name": "r²SCAN, from cells of slightly less and more volume with the shape and atoms relaxed, at 0 K", "program": "dft", "known_error": "In our tests of r²SCAN on nine mostly stiff crystals without moments, the gap's dE/d ln V was on average 1.0 eV from the measured one and its dE/dP 7 meV per GPa, though a soft crystal's error per GPa can be many times that."}, "notes": ["The slopes leave out spin–orbit coupling, which can change them.", "The remaining notes are on the crystal's structure and ground state.", "The gap in r²SCAN is typically 20 to 30% too narrow, by our tests."], "structure": {"cell": {"a": 5.853}, "sites": [["Ti", "4a", 0, 0, 0], ["Co", "4c", 0.25, 0.25, 0.25], ["Sb", "4b", 0.5, 0.5, 0.5]], "relaxed_in": "r²SCAN", "starting_structure": "a calculated one from the Materials Project"}, "values": {"gap_slope_with_pressure_meV_per_GPa": 9.0, "gap_slope_with_log_volume_eV": -1.38, "least_direct_gap_slope_with_log_volume_eV": -2.4, "hydrostatic_bulk_modulus_GPa": 154}, "ground_state": {"method": "r²SCAN", "program": "dft", "energy_above_hull_meV_per_atom": 0, "band_gap_eV": 1.2, "band_gap_with_spin_orbit_eV": 1.18, "magnetic_order": "none"}, "notes_on_the_results": {"notes": ["With 2% less and more volume (steps of 0.02 in ln V), and the shape and atoms relaxed, the pressure changes by +3.22 and −2.95 GPa, which is a bulk modulus of 154 GPa.", "The r²SCAN gap changes by +28 meV when squeezed and by −28 meV when stretched, so dE/d ln V is −1.38 eV and dE/dP is 9.0 meV per GPa.", "The least direct gap changes by +48 meV when squeezed and by −48 meV when stretched, so its dE/d ln V is −2.40 eV and its dE/dP is 15.5 meV per GPa."]}, "run_times": {"this_property": ["r²SCAN relaxation in a fixed cell, 3 runs (3 atoms, 9×9×9 k-mesh, 1 step): 3 s each on 4 vCPUs (AMD EPYC), summing to 9 s.", "r²SCAN single point with band energies, 3 runs (3 atoms, 6×6×6 k-mesh, bands at 34 k-points): 2 s each on 4 vCPUs (AMD EPYC), summing to 6 s.", "Together these used 60 vCPU-seconds."]}}